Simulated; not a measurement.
{"series": "The residual resistivity of ZrSi2 (C49) with vacancies on sites of Si", "what_changes": "their number", "about": "These values are gathered from the members' own records, and the series may have further members that aren't given here. A pair of members is compared in the methods that have both. The methods disagree on it if two put it in opposite orders, each by more than any stated margin, and it's otherwise too close to tell if one is within that margin. Signs are counted likewise. A percentage is null where the mean size is within the margin. Agreement between methods doesn't show that they're right.", "quantities": [{"quantity": "the residual resistivity, in µΩ·cm", "methods_and_checks": ["The Kubo–Greenwood formula on plane-wave DFT in VASP, with our own extrapolation from an added scattering rate η to none, in three random supercells of about 200 sites, with their atoms at rest after relaxations by a learned potential and then PBEsol. The cells' scatter leaves a value unsure by several per cent or more, in all the methods alike, so close members' order is unsure. We didn't calculate whether a crystal would hold so much disorder. We compared about 680 of our results with about 3 defects for each 100 sites, in PBEsol, with the dilute limit by another method and program, which they needn't match exactly. In hosts with ample carriers, about 530 defects with no spin gave a median of 0.99 times that limit, with four fifths between 0.78 and 1.22 times, and all between 0.3 and 2.5. Another 70 weak scatterers, whose limit is under 5 µΩ·cm, gave 0.8 to 2.3 times, and 34 that were run with spin 0.2 to 1.9. In semimetals and other hosts with few carriers, 46 gave 0.1 to 3.3 times. That leaves out the cases that we call unresolved and ten whose guests lay in another place, and no larger amount was compared. The functionals share these errors, so their spread is no bound on them. This method narrowly passed its lab check on crystals. r²SCAN (or PBEsol, for three with moments) was off by a factor of 1.32 on average, where our limit for passing is 1.35, against the measured residual resistivities of 21 crystals with 2 to 26% of vacancies or solutes. It gave 0.6 to 1.3 times the measured value, but 3.5 times for one nitride whose perfect crystal is unstable. It put in the right order all ten pairs that differ only in amount, and whose measured values differ by over 20%. None had interstitials or exchanged atoms, and none was of NiAl, TiN, Ru, Mo, Rh or Ir."], "members": [{"member": "2.9 for each 100 of all its sites, which is 4% of its Si sites", "r²SCAN": 146.0, "PBEsol": 142.0, "LDA": 144.0}, {"member": "5.9 for each 100 of all its sites, which is 9% of its Si sites", "r²SCAN": 203.0, "PBEsol": 194.0, "LDA": 195.0}, {"member": "11.8 for each 100 of all its sites, which is 18% of its Si sites", "r²SCAN": 217.0, "PBEsol": 208.0, "LDA": 208.0}], "agreement": {"margin": 2.0, "all methods": {"on_each_member's_sign": {"agree": 3, "disagree": 0}, "on_each_pair's_order": {"agree": 3, "disagree": 0}}, "PBEsol against r²SCAN": {"on_each_member's_sign": {"agree": 3, "disagree": 0}, "on_each_pair's_order": {"agree": 3, "disagree": 0}, "mean_difference": -7.33, "mean_absolute_difference_as_percent_of_the_mean_size": 3.9, "mean_absolute_difference_in_changes_between_members_as_percent_of_their_mean_size": 7.0}, "LDA against r²SCAN": {"on_each_member's_sign": {"agree": 3, "disagree": 0}, "on_each_pair's_order": {"agree": 3, "disagree": 0}, "mean_difference": -6.33, "mean_absolute_difference_as_percent_of_the_mean_size": 3.4, "mean_absolute_difference_in_changes_between_members_as_percent_of_their_mean_size": 9.9}}}]}